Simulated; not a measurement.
{"reaction": "[Cr(H₃SiO₄)(H₂O)₅]²⁺ + H₃SiO₄⁻ ⇌ [Cr(H₃SiO₄)₂(H₂O)₄]⁺ + H₂O", "what": "Binding of H₃SiO₄⁻, to give Cr(III) with 2 × silicate, at a net charge of +1", "ligand": {"name": "silicate", "as_a_neutral_molecule": "H₄SiO₄", "SMILES_without_its_movable_protons,_and_with_its_donors_numbered": "[O-:1][Si]([O-:2])([O-:3])[O-:4]"}, "about": "An equilibrium in water at 25 °C and infinite dilution, of the sort that decides what wet etches, cleans and polishes dissolve and keep in solution. A complex here has one central atom, and is given in its lowest form found, with whatever number of bound waters that has. Ions and ligands are crossed to fill series, so many of these species would really precipitate, polymerise or react further, or form too slowly to be seen, and none of that is considered.", "series": ["Binding of H₃SiO₄⁻, to give M(III) with 2 × silicate, at a net charge of +1", "Binding of L, with a charge of −1, to give Cr(III) with 2 × L, at a net charge of +1", "Binding of H₃SiO₄⁻, to give Cr(III) with n × silicate, at a net charge of +3 − n"], "method": {"solvent": "There are two models of the water, both inside a continuum. The fuller one gives each solute 12 explicit outer waters, beyond any that are bound to its centre. The other has no outer waters. The continuum has no hydrogen bonds, and hydrates small or highly charged ions too weakly, so without outer waters a reaction that neutralises charge is often too favourable by many powers of ten.", "structures": "The learned potential OrbMol-v2, with a cheap continuum and corrections from DFT, searched the number of bound waters, the donors, the protons' places, the shape and the conformation. The lowest forms were then relaxed in B3LYP-D4 by PySCF, in C-PCM water with SMD's radii, with def2-SVP on H to F, def2-TZVP on heavier atoms (less the main groups' f functions), and diffuse functions on N, chalcogens and halogens. They were ranked by their free energy in ωB97M-V, the main method, less 8 kJ/mol for each bound water, which is our estimate of its gain from outer waters. The lowest was given outer waters, as were any close second and any likely form with one or two more bound waters, which may last only among outer ones. The lowest of those was then taken, by that method and the potential's vibrations, or by DFT's own where those were in doubt. It's used in every method. The model with no outer waters uses the form from which that cluster was begun, which needn't be its own lowest. Except under its clusters, a species is described below as it is with no outer waters.", "outer_waters": "The learned potential searched about 250 arrangements of the outer waters on that form, and B3LYP-D4 relaxed the whole of the likeliest cluster in which the solute keeps its protons and ligands. Its vibrations are from one-sided differences of DFT's forces, less the potential's estimate of their anharmonic error. A solute X has the chemical potential of X(H₂O)₁₂, less that of (H₂O)₁₂ at a twelfth of the liquid's concentration. One minimum so stands for the liquid's many arrangements. Bound waters may come off as it relaxes, which leaves more than 12 outer ones, and those further ones are subtracted at water's own chemical potential. The solute's conformation isn't searched again among the waters, so it may keep an inner hydrogen bond that they would really open. A free ligand, or an ion with only water's ligands, usually has the mean of two or three independent searches. Any CCSD(T) value with outer waters is ωB97M-V's, plus what CCSD(T) changes in the reaction without them, in which each proton is for this counted as H₃O⁺ less H₂O. There is none if a species has another form among the waters.", "free_energies": "All methods share the terms for nuclear motion: a rigid rotor with B3LYP-D4's unscaled harmonic vibrations, from differences of its forces, with Grimme's free-rotor entropy for modes under about 100 cm⁻¹. Small imaginary wavenumbers, which waters' nearly free turns often give, count as real. The terms include the spin's multiplicity and the symmetry number, which for a complex and its clusters is that of its donors on the nearest ideal polyhedron, halved if it's chiral and its ligand isn't. A linear complex has the whole molecule's, if that is larger. Other forms, conformers and orbital degeneracy aren't counted. Solutes are at 1 mol/L, and water is the pure liquid.", "energies": "Final energies are single points by PySCF, in the def2-TZVPD basis with density fitting, in SMD's continuum of water at 25 °C, with SMD18's radii for Br and I and at least 2 Å for each metal. Elements past Kr have def2's scalar-relativistic core potentials, and there is no other relativity, no spin–orbit coupling and no counterpoise correction. The second continuum is C-PCM, with 1.2 times the van der Waals radii (1.32 Å for H, and at least 2.4 Å for metals) and no surface tensions. The values in a vacuum are on the same structures. There most ions with two or more negative charges don't bind their last electrons, which only the basis holds in. Open shells are unrestricted. Several fillings of the centre's open shell were tried where its levels lie close.", "water": "With outer waters, a water molecule's chemical potential is the step from (H₂O)₁₂ to (H₂O)₁₃, by the means of about 16 searches of each. Without them, it's that of one molecule in the continuum, at 55.34 mol/L.", "properties": "Charges, spins and Wiberg's bond orders are of ωB97M-V's orbitals in SMD, in intrinsic atomic orbitals that are built on the free atoms' Hartree–Fock orbitals. The frontier levels are that calculation's too, where the lowest empty one is often a diffuse state, and the dipole is about the centre of mass.", "tests": "Of 464 species that were searched again with twice the starts, 13 came out over 14 kJ/mol lower with outer waters, which is 2.5 powers of ten in a constant, and 13 as much higher. The largest fall was 25 kJ/mol. Of 925 searches of outer waters on ions that had several, 1 ended over 25 kJ/mol above their middle one, or the lower of two. Such a stray is left out, but wouldn't be noticed in a complex with a ligand, which nearly always has only one. In 189 reactions with no outer waters, ωB97M-V/def2-QZVPPD was 2.9 kJ/mol from the main method on average (4.2% of their free energies' mean size). In 189 reactions with no outer waters, ωB97M-V by Psi4 was 0.9 kJ/mol from the main method on average (1.3% of their free energies' mean size).", "runs": "The runs below include those on rival forms, whose warnings needn't apply to the forms that are used."}, "results": [{"model": "with 12 outer waters", "equation": "[Cr(H₃SiO₄)(H₂O)₅]²⁺ + H₃SiO₄⁻ ⇌ [Cr(H₃SiO₄)₂(H₂O)₄]⁺ + H₂O", "known_error": "Against 553 binding constants that were measured, or follow from measured constants, ωB97M-V's values with 12 outer waters were 2.5 powers of ten off on average (50% of their mean size), with a mean error of +1.8. The other methods' average misses were: PBE0-D3(BJ) 3.3, r²SCAN-D4 2.9, CCSD(T) 2.5 (on 131). Between like-charged cases that differ only in the ion or the ligand, the 2741 changes were off by 67% of their measured mean size, and 92% of the 1754 of a power of ten or more had the right sign. Within one oxidation state, the 2708 changes were off by 67% of their measured mean size, and 92% of the 1736 of a power of ten or more had the right sign. The check of ωB97M-V, whose marks were 2 powers of ten, 50% and 85%, was missed. For the 270 with a ligand that we class, like this one, as binding by one donor, the mean error was +0.3, with a standard deviation of 1.9. For the 137 with this case's charges, the mean error was +1.3, with a standard deviation of 2.0. For the 16 with this ion, the mean error was +0.8, with a standard deviation of 3.0. For the 5 with this ligand, the mean error was −0.6, with a standard deviation of 1.7.", "scatter": "Independent searches of one solute's outer waters scatter by about 6 kJ/mol, which here is a standard deviation of about 1.5 in the value.", "log₁₀ K of binding": {"ωB97M-V": 6.4, "PBE0-D3(BJ)": 5.7, "r²SCAN-D4": 5.1}, "agreement": "The 3 methods agree in sign, and span 1.3, or 20% of ωB97M-V's value. They share the structures and the model of the water, whose errors aren't in that spread."}, {"model": "with no outer waters", "equation": "[Cr(H₃SiO₄)(H₂O)₅]²⁺ + H₃SiO₄⁻ ⇌ [Cr(H₃SiO₄)₂(H₂O)₄]⁺ + H₂O", "known_error": "Against 553 binding constants that were measured, or follow from measured constants, ωB97M-V's values with no outer waters were 9.3 powers of ten off on average (185% of their mean size), with a mean error of +9.3. The other methods' average misses were: PBE0-D3(BJ) 10.0, r²SCAN-D4 10.1, LC-ωPBE-D3(BJ) 10.4, CCSD(T) 9.1 (on 188). Between like-charged cases that differ only in the ion or the ligand, the 2741 changes were off by 121% of their measured mean size, and 93% of the 1754 of a power of ten or more had the right sign. Within one oxidation state, the 2708 changes were off by 120% of their measured mean size, and 93% of the 1736 of a power of ten or more had the right sign. The check of ωB97M-V, whose marks were 2 powers of ten, 50% and 85%, was missed. For the 270 with a ligand that we class, like this one, as binding by one donor, the mean error was +6.9, with a standard deviation of 5.1. For the 137 with this case's charges, the mean error was +7.7, with a standard deviation of 4.2. For the 16 with this ion, the mean error was +14.1, with a standard deviation of 9.2. For the 5 with this ligand, the mean error was +8.7, with a standard deviation of 4.0.", "log₁₀ K of binding": {"ωB97M-V": 18.1, "PBE0-D3(BJ)": 18.9, "r²SCAN-D4": 18.9, "LC-ωPBE-D3(BJ)": 18.7}, "agreement": "The 4 methods agree in sign, and span 0.8, or 4% of ωB97M-V's value. They share the structures and the model of the water, whose errors aren't in that spread.", "in_another_continuum": {"ωB97M-V in C-PCM": 25.8}}], "free_energy's_parts_kJ_per_mol": {"ωB97M-V energy in a vacuum": -939.5, "ωB97M-V SMD solvation": 819.7, "B3LYP-D4 nuclear motion, with spin and symmetry": 16.6, "total with no outer waters": -103.2, "ωB97M-V change to the model with outer waters": 66.4, "total with 12 outer waters": -36.8}, "species": [{"species": "[Cr(H₃SiO₄)(H₂O)₅]²⁺", "spin": "quartet", "spins_tried": ["quartet"], "ωB97M-V_⟨S²⟩": 3.764, "coordination_number": 6, "shape": "octahedral", "opposite_each_other": ["H₂O and H₂O", "H₂O and H₂O", "H₂O and O of H₃SiO₄"], "bonds_to_the_centre": [{"donor": "O of H₃SiO₄", "B3LYP-D4_lengths_Å": [1.878], "ωB97M-V_bond_orders": [0.6]}, {"donor": "H₂O", "B3LYP-D4_lengths_Å": [2.011, 2.015, 2.021, 2.03, 2.045], "ωB97M-V_bond_orders": [0.35, 0.35, 0.33, 0.33, 0.29]}], "ωB97M-V_charges_e": {"Cr": 1.58, "H₃SiO₄": -0.48, "H₂O, on average": 0.18}, "ωB97M-V_spin_on_the_centre": 2.9, "the_ligands'_movable_protons_are_on": {"O": 3}, "most_positive_proton": {"on": "O", "ωB97M-V_charge_e": 0.449, "B3LYP-D4_bond_length_Å": 0.973}, "ωB97M-V_levels_eV": {"highest filled": -10.977, "lowest empty": -0.032}, "ωB97M-V_dipole_D": 16.01, "ωB97M-V_SMD_solvation_energy_kJ_per_mol": -933.8, "B3LYP-D4_zero_point_energy_kJ_per_mol": 461.3, "symmetry_number": 4, "searched": {"relaxations by the learned potential": 660, "constitutions ranked by DFT": 21, "forms that DFT began to relax": 5}, "its_clusters_with_outer_waters": [{"hydrogen_bonds_given_to_the_outer_waters": 10, "hydrogen_bonds_taken_from_them": 3, "ωB97M-V_charge_on_them_e": 0.76, "B3LYP-D4_bonds_to_the_centre_Å": {"O of H₃SiO₄": [1.923], "H₂O": [2.005, 2.01, 2.014, 2.029, 2.031]}, "ωB97M-V_chemical_potential_less_that_with_no_outer_waters_kJ_per_mol": -59.0}]}, {"species": "H₃SiO₄⁻", "spin": "singlet", "the_ligands'_movable_protons_are_on": {"O": 3}, "most_positive_proton": {"on": "O", "ωB97M-V_charge_e": 0.409, "B3LYP-D4_bond_length_Å": 0.968}, "ωB97M-V_most_negative_donor's_charge_e": -1.24, "ωB97M-V_levels_eV": {"highest filled": -9.673, "lowest empty": 0.75}, "ωB97M-V_dipole_D": 2.56, "ωB97M-V_SMD_solvation_energy_kJ_per_mol": -328.1, "B3LYP-D4_zero_point_energy_kJ_per_mol": 118.1, "symmetry_number": 3, "searched": {"relaxations by the learned potential": 176, "constitutions ranked by DFT": 1, "forms that DFT began to relax": 5}, "its_clusters_with_outer_waters": [{"hydrogen_bonds_given_to_the_outer_waters": 3, "hydrogen_bonds_taken_from_them": 6, "ωB97M-V_charge_on_them_e": -0.26, "ωB97M-V_chemical_potential_less_that_with_no_outer_waters_kJ_per_mol": -28.3}, {"hydrogen_bonds_given_to_the_outer_waters": 3, "hydrogen_bonds_taken_from_them": 6, "ωB97M-V_charge_on_them_e": -0.26, "ωB97M-V_chemical_potential_less_that_with_no_outer_waters_kJ_per_mol": -24.0}, {"hydrogen_bonds_given_to_the_outer_waters": 3, "hydrogen_bonds_taken_from_them": 6, "ωB97M-V_charge_on_them_e": -0.25, "ωB97M-V_chemical_potential_less_that_with_no_outer_waters_kJ_per_mol": -29.5}]}, {"species": "[Cr(H₃SiO₄)₂(H₂O)₄]⁺", "spin": "quartet", "spins_tried": ["quartet"], "ωB97M-V_⟨S²⟩": 3.765, "coordination_number": 6, "shape": "octahedral", "opposite_each_other": ["H₂O and H₂O", "H₂O and O of H₃SiO₄", "H₂O and O of H₃SiO₄"], "bonds_to_the_centre": [{"donor": "O of H₃SiO₄", "B3LYP-D4_lengths_Å": [1.891, 1.897], "ωB97M-V_bond_orders": [0.56, 0.54]}, {"donor": "H₂O", "B3LYP-D4_lengths_Å": [2.032, 2.038, 2.07, 2.086], "ωB97M-V_bond_orders": [0.33, 0.33, 0.27, 0.26]}], "ωB97M-V_charges_e": {"Cr": 1.55, "H₃SiO₄, on average": -0.57, "H₂O, on average": 0.15}, "ωB97M-V_spin_on_the_centre": 2.88, "the_ligands'_movable_protons_are_on": {"O": 6}, "most_positive_proton": {"on": "O", "ωB97M-V_charge_e": 0.442, "B3LYP-D4_bond_length_Å": 0.972}, "ωB97M-V_levels_eV": {"highest filled": -10.23, "lowest empty": 0.347}, "ωB97M-V_dipole_D": 17.98, "ωB97M-V_SMD_solvation_energy_kJ_per_mol": -411.4, "B3LYP-D4_zero_point_energy_kJ_per_mol": 519.1, "symmetry_number": 2, "searched": {"relaxations by the learned potential": 308, "constitutions ranked by DFT": 18, "forms that DFT began to relax": 8}, "B3LYP-D4_harmonic_wavenumbers_cm⁻¹": "20i 28 34 57 83 100 125 134 143 151 165 167 175 179 187 189 212 220 235 241 249 256 268 278 318 323 339 347 354 366 370 374 388 395 402 404 424 450 459 467 511 525 645 662 682 691 699 769 771 797 811 821 854 858 860 872 908 922 951 986 1005 1056 1083 1576 1588 1601 1614 3235 3262 3426 3729 3734 3769 3774 3804 3807 3807 3809 3813 3815 3819", "B3LYP-D4_atoms_Å": "Cr 0.000 0.000 0.000; O 0.307 0.112 1.868; Si 0.788 -0.814 3.066; O 1.664 -2.039 2.370; O -0.527 -1.403 3.869; O 1.676 -0.063 4.223; O -1.535 -1.096 0.136; Si -2.863 -1.055 1.031; O -2.800 -1.873 2.442; O -3.146 0.567 1.294; O -4.159 -1.748 0.294; O -0.293 0.008 -2.049; O 1.249 -1.590 -0.200; O -1.084 1.721 0.127; O 1.671 1.196 -0.361; H 2.038 -2.764 2.893; H -0.419 -1.841 4.727; H 2.552 0.278 3.986; H -2.010 -1.727 3.014; H -3.835 0.856 1.910; H -4.406 -1.420 -0.583; H 0.492 0.005 -2.621; H -0.876 -0.698 -2.375; H 1.511 -1.959 0.687; H 0.886 -2.330 -0.716; H -1.334 2.102 -0.731; H -1.936 1.518 0.603; H 2.360 0.817 -0.932; H 1.498 2.089 -0.704", "its_clusters_with_outer_waters": [{"hydrogen_bonds_given_to_the_outer_waters": 10, "hydrogen_bonds_taken_from_them": 5, "ωB97M-V_charge_on_them_e": 0.49, "B3LYP-D4_bonds_to_the_centre_Å": {"O of H₃SiO₄": [1.908, 1.927], "H₂O": [2.014, 2.046, 2.047, 2.075]}, "ωB97M-V_chemical_potential_less_that_with_no_outer_waters_kJ_per_mol": -28.9}], "the_first_cluster's_B3LYP-D4_atoms_Å": "Cr 0.000 0.000 0.000; O 0.369 0.592 1.777; Si 1.174 0.101 3.070; O 1.622 -1.470 2.819; O 0.206 0.089 4.401; O 2.477 1.058 3.345; O -1.473 -1.084 0.609; Si -2.502 -0.778 1.812; O -2.037 -1.191 3.325; O -2.872 0.826 1.719; O -3.860 -1.706 1.605; O -0.367 -0.620 -1.915; O 1.302 -1.570 0.171; O -1.204 1.598 -0.233; O 1.543 1.189 -0.716; H 2.246 -1.913 3.412; H -0.132 0.981 4.692; H 2.640 1.729 2.644; H -1.307 -0.701 3.764; H -3.599 1.201 2.286; H -4.009 -2.002 0.685; H 0.011 -0.024 -2.613; H -0.063 -1.545 -2.086; H 1.459 -1.836 1.109; H 1.044 -2.357 -0.380; H -1.567 1.787 -1.148; H -1.960 1.527 0.402; H 2.355 0.655 -0.937; H 1.843 1.858 -0.044; O -1.754 -4.648 -1.613; H -2.341 -3.873 -1.424; H -1.826 -5.219 -0.833; O -4.905 1.658 3.258; H -5.461 0.843 3.175; H -5.430 2.367 2.857; O 3.583 -0.506 -1.088; H 2.972 -1.137 -0.655; H 3.688 -0.837 -1.993; O 2.164 1.495 -5.596; H 2.549 2.373 -5.746; H 2.929 0.899 -5.551; O -0.756 2.553 4.894; H -0.229 3.095 5.500; H -0.607 2.943 3.999; O -0.195 3.206 2.264; H -0.900 3.600 1.728; H -0.153 2.255 1.987; O 0.578 1.405 -3.370; H 1.106 1.647 -2.585; H 1.179 1.445 -4.153; O 2.369 2.907 1.233; H 1.531 3.309 1.557; H 2.964 3.644 1.028; O -3.137 -2.358 -1.086; H -3.383 -1.847 -1.871; H -2.413 -1.841 -0.643; O -1.952 2.203 -2.702; H -2.591 1.583 -3.085; H -1.087 1.970 -3.115; O 0.494 -3.188 -1.758; H 1.151 -3.614 -2.328; H -0.282 -3.811 -1.699; O -6.110 -0.790 2.951; H -6.883 -0.802 2.366; H -5.381 -1.189 2.422"}], "run_times": ["a search by a learned potential (OrbMol-v2, with a cheap continuum), with single points by B3LYP-D4 in C-PCM water in PySCF (24 atoms): 203 s on 16 vCPUs (Intel Xeon).", "relaxation of the likeliest forms by B3LYP-D4 in C-PCM water, in PySCF, 2 runs (24 to 29 atoms): 626 to 1,666 s each on 16 vCPUs (AMD EPYC).", "a search by a learned potential (OrbMol-v2, with a cheap continuum), with single points and forces by B3LYP-D4 in C-PCM water in PySCF, 3 runs (24 to 29 atoms): 351 to 1,115 s each on 16 vCPUs (AMD EPYC).", "a search by a learned potential (OrbMol-v2, with a cheap continuum), with single points by B3LYP-D4 in C-PCM water in PySCF, 2 runs (3 to 8 atoms): 18 to 67 s each on 8 vCPUs (AMD EPYC).", "relaxation of the likeliest forms by B3LYP-D4 in C-PCM water, in PySCF, 2 runs (3 to 8 atoms): 17 to 177 s each on 4 vCPUs (AMD EPYC).", "vibrations by B3LYP-D4 in C-PCM water, in PySCF, 2 runs (3 to 8 atoms): 5 to 91 s each on 4 vCPUs (AMD EPYC).", "def2-TZVPD single points in PySCF, in four functionals in SMD water, and in ωB97M-V also in C-PCM and a vacuum, 8 runs (3 to 24 atoms): 11 to 1,715 s each on 4 vCPUs (AMD EPYC, Intel Xeon).", "vibrations by B3LYP-D4 in C-PCM water, in PySCF (24 atoms): 1,088 s on 16 vCPUs (AMD EPYC).", "a search of outer waters by a learned potential (OrbMol-v2, with a cheap continuum), 5 runs (44 to 65 atoms): 609 to 1,502 s each on 32 vCPUs (AMD EPYC).", "relaxation with outer waters by B3LYP-D4 in C-PCM water, in PySCF, 2 runs (60 to 65 atoms): 1,171 to 2,056 s each on 32 vCPUs (AMD EPYC).", "vibrations with outer waters by B3LYP-D4 in C-PCM water, in PySCF, 15 runs (44 to 65 atoms): 1,371 to 4,276 s each on 32 vCPUs (AMD EPYC, Intel Xeon).", "def2-TZVPD single points in PySCF, in three functionals in SMD water, 2 runs (60 to 65 atoms): 1,425 to 2,083 s each on 32 vCPUs (AMD EPYC, Intel Xeon).", "relaxation with outer waters by B3LYP-D4 in C-PCM water, in PySCF, 3 runs (44 atoms): 348 to 768 s each on 16 vCPUs (AMD EPYC, Intel Xeon).", "def2-TZVPD single points in PySCF, in three functionals in SMD water, 3 runs (44 atoms): 546 to 598 s each on 16 vCPUs (AMD EPYC, Intel Xeon).", "def2-TZVPD single points in PySCF, in four functionals in SMD water, and in ωB97M-V also in C-PCM and a vacuum, 2 runs (29 atoms): 1,443 to 1,661 s each on 8 vCPUs (AMD EPYC).", "vibrations by B3LYP-D4 in C-PCM water, in PySCF (29 atoms): 1,127 s on 32 vCPUs (AMD EPYC)."]}